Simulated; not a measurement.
{"formula": "Ba3LaCd4", "space_group": "P4/mmm", "property": "orbital make-up of the electronic states", "method": {"name": "r²SCAN, with Löwdin's projections of the states", "program": "our DFT code", "known_error": "In our tests on 61 crystals, our DFT code and VASP agreed within 0.05 eV on a centre and 1 point on a share nine times in ten, but another choice of orbitals often changes a share by 10 to 60% of itself, and typically moves a centre by 0.1 eV, or by 0.3 for an early metal's d and 0.7 for a metal's p."}, "notes": ["Our DFT code projects the states on free atoms' orbitals, made orthogonal by Löwdin's method, and our own script averages over energy, so counts and shares are approximate.", "A shell's centre is the mean energy of the middle 80% of its filled states, over all its element's atoms, and its marks are the means around their 10% and 90% points. Its count includes its share of the bonds, so a formally empty shell has one too.", "In our tests against measurement (in arXiv:1505.05245 and arXiv:2007.11150), r²SCAN put the d states of Zn and Cd 1.6 to 3.2 eV too high.", "Energies are from the Fermi level, and states are counted down to −12 eV, or −17 for Ba 5p, La 5d and Cd 4d. A shell may have gaps between its marks, so its centre is a mean and needn't be a level. Weight in a distant band can pull a mark far out, and the centre too.", "Densities of states are of both spins, and are converged to about 5%, except beside narrow peaks and in dips. Those at the Fermi level are averaged over about 0.1 eV, so beside a steep edge they take in its tail.", "The rest of the states lies in shells that aren't named, such as most elements' outer s, or in no orbital, as between the atoms. Most metals' empty p shells aren't projected on, so their neighbours' counts and shares take in part of that weight.", "The empty d shell of Ba is projected on for the shares, and not for the counts.", "The d shells of Ba and La are wide enough to take in part of the neighbours' states, so their weight in the filled states and at the Fermi level can be too high.", "The f shell of La is empty in the free atom, so its count is mixed in from other states, and its weight in the filled states and at the Fermi level depends much on the projection.", "These states are calculated without spin–orbit coupling, which would split Ba 5p."], "caution": "The crystal's structure or ground state is in some doubt; see the notes after the results.", "structure": {"cell": {"a": 4.141, "c": 16.711}, "sites": [["Ba", "1a", 0, 0, 0], ["Ba", "2g", 0, 0, 0.2593], ["La", "1b", 0, 0, 0.5], ["Cd", "2h", 0.5, 0.5, 0.1277], ["Cd", "2h", 0.5, 0.5, 0.3966]], "relaxed_in": "r²SCAN", "starting_structure": "a calculated one from the Alexandria database"}, "values": {"filled_shells": {"Ba 5p": {"electrons_per_atom": 6.0, "centre_eV": -14.24, "lower_mark_eV": -14.5, "upper_mark_eV": -14.0}, "La 5d": {"electrons_per_atom": 2.8, "centre_eV": -1.32, "lower_mark_eV": -4.1, "upper_mark_eV": -0.2}, "La 4f": {"electrons_per_atom": 0.1, "centre_eV": -0.73, "lower_mark_eV": -4.0, "upper_mark_eV": -0.1}, "Cd 4d": {"electrons_per_atom": 10.0, "centre_eV": -8.93, "lower_mark_eV": -9.0, "upper_mark_eV": -8.8}}, "states_at_the_fermi_level_per_eV_per_atom": 0.62, "mean_states_per_eV_per_atom_in_ranges_from_the_fermi_level": {"−1.5 to 0 eV": 0.72, "−0.3 to 0 eV": 0.82, "0 to 0.3 eV": 0.68, "0 to 1.5 eV": 0.9}, "shares_at_the_fermi_level_percent": {"Ba 5d": 47, "La 5d": 18, "La 4f": 3, "Cd 4d": 1, "the rest": 33}, "states_at_the_fermi_level_per_eV_per_atom_of_its_element": {"Ba 5d": 0.77, "La 5d": 0.87, "La 4f": 0.13, "Cd 4d": 0.007}}, "ground_state": {"method": "r²SCAN", "program": "our DFT code", "energy_above_hull_meV_per_atom": 5, "magnetic_order": "ferromagnetic", "kind_of_order_is_decided_in_this_method": false}, "notes_on_the_results": {"notes": ["Within 1.5 eV of the Fermi level the density of states, per eV and atom and averaged over about 0.1 eV, is highest (1.65) at the upper end of that range. Within 1.5 eV of the Fermi level it is lowest (0.16) at the lower end of that range.", "The remaining notes are on the crystal's structure and ground state.", "The magnetic order is undecided, since a rougher run with opposed spins, which are slight within the atomic spheres, ended near or below parallel spins and wasn't followed up. DFT often gives a metal weak moments that the real one lacks, so this one's may not be real."]}, "run_times": {"this_property": ["Our DFT code, r²SCAN single point with density of states, 6 runs (8 atoms, 1,024-point k-mesh for the density of states, spin-polarised): from 27 s (243 k-points) to 1.7 min (676 k-points) on 16 vCPUs, summing to 5.5 min.", "Of these, the runs added for the analysis of the shells (methods run: r²SCAN) used 34 vCPU-minutes.", "Of these, the runs added for the analysis of the Fermi level (methods run: r²SCAN) used 55 vCPU-minutes.", "A calculation may also rest on runs that weren't added for it."]}}